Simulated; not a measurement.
{"formula": "Na2TlCl5", "space_group": "Cmcm", "property": "spin–orbit splittings at the band edges", "method": {"name": "r²SCAN with spin–orbit coupling", "program": "dft", "known_error": "In our tests on 11 semiconductors with no atom heavier than tellurium, r²SCAN's split-off energies were typically 5% under the measured ones (in Carrier and Wei, arXiv:cond-mat/0403409), while its gaps are usually too narrow, and its spin splittings have had only one test against measurement (Sakano et al., arXiv:1205.3005)."}, "notes": ["The bands, and so the gap, were made self-consistent with spin–orbit coupling, with no atom moved.", "The crystal has an inversion, which with time reversal keeps every level twofold, so no band's spins are split.", "Coordinates of k are in the reciprocal axes of the conventional cell.", "The remaining notes are on the crystal's structure and ground state.", "The gap of a halide in r²SCAN+rVV10 is typically 25 to 35% too narrow, by our tests."], "values": {"r²SCAN_gap_without_the_coupling_eV": 1.98, "r²SCAN_gap_with_the_coupling_eV": 1.98, "valence_top_at": "zone-boundary point k = (0, 1, 0)", "conduction_bottom_at": "Γ", "valence_spin_splitting_meV": 0, "valence_spin_splitting_coefficient_α_eV_Å": 0, "conduction_spin_splitting_meV": 0, "conduction_spin_splitting_coefficient_α_eV_Å": 0}, "structure": {"cell": {"a": 5.442, "b": 13.176, "c": 12.792}, "sites": [["Na", "8f", 0, 0.1566, 0.0707], ["Tl", "4c", 0, 0.8127, 0.25], ["Cl", "4c", 0, 0.2798, 0.25], ["Cl", "8f", 0, 0.0516, 0.6125], ["Cl", "8f", 0, 0.3173, 0.5976]], "relaxed_in": "r²SCAN+rVV10", "starting_structure": "a calculated one from the Alexandria database"}, "ground_state": {"method": "r²SCAN+rVV10", "program": "dft", "energy_above_hull_meV_per_atom": 42, "magnetic_order": "none"}, "notes_on_the_results": {"notes": ["Without the coupling, neither edge is a threefold level that lies clear of the other bands, so no split-off energy is given."]}, "run_times": {"this_property": ["r²SCAN single point, 2 runs (16 atoms): 8 s (24 k-points) and 13 s (80 k-points) on 4 vCPUs.", "r²SCAN single point with band energies, 2 runs (16 atoms, 24 k-points): 10 s (bands at 8 k-points) and 41 s (bands at 49 k-points) on 4 vCPUs.", "r²SCAN+SOC single point with band energies (16 atoms, 24 k-points, with a search for the band edges over many further k-points): 28 s on 16 vCPUs (Intel Xeon).", "Together these used 12 vCPU-minutes."]}}